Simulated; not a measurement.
{"formula": "Sb8Se3S9", "space_group": "P-1", "property": "core-level binding energy in X-ray photoemission", "of": {"line": "S 2p3/2"}, "method": {"name": "HSE06 without the valence electrons' spin–orbit coupling, with a core electron taken out of one atom in a supercell of 80 atoms, and the valence electrons relaxed (ΔSCF)", "program": "dft", "known_error": "In our tests without moments, this calculation in HSE06 missed 25 measured lines of B to Ti by 0.45 eV on average, mostly on the low side."}, "notes": ["The hole leaves the supercell charged. The DFT code adds 0.14 eV for its periodic images, with the electrons' permittivity of 8.4 to 14.5 that it gives in r²SCAN.", "Counted from the valence band's top, an energy tells as much of that top as of the atom's charge, and a spectrum that is counted from the Fermi level would lie higher.", "The sites of S are numbered as the structure lists them, and a value without a site is the mean over its atoms.", "The energies are the calculation's own, with no measured line to set their scale. In the supercell, the DFT code's search for a lower state of the electrons was off. Satellites, vibrations and surfaces are left out.", "The remaining notes are on the crystal's structure and ground state.", "The gap in r²SCAN+rVV10 is typically 20 to 30% too narrow, by our tests."], "values": {"binding_energy_from_the_valence_band_top_eV": 160.35, "binding_energy_from_the_valence_band_top_by_site_eV": {"S1": 160.34, "S2": 160.35, "S3": 160.38, "S4": 160.41, "S5": 160.26, "S6": 160.36, "S7": 160.3, "S8": 160.34, "S9": 160.37}, "counted_from": "the valence band's top"}, "structure": {"cell": {"a": 7.746, "b": 11.295, "c": 12.222, "alpha": 90.31, "beta": 108.35, "gamma": 90}, "sites": [["Sb", "2i", 0.0511, 0.4671, 0.3536], ["Sb", "2i", 0.113, 0.3342, 0.9701], ["Sb", "2i", 0.1396, 0.8228, 0.5312], ["Sb", "2i", 0.2049, 0.96, 0.1508], ["Sb", "2i", 0.3083, 0.0334, 0.8532], ["Sb", "2i", 0.3606, 0.168, 0.473], ["Sb", "2i", 0.3928, 0.6721, 0.0293], ["Sb", "2i", 0.4448, 0.5336, 0.6462], ["Se", "2i", 0.0186, 0.1958, 0.7832], ["Se", "2i", 0.0961, 0.8691, 0.944], ["Se", "2i", 0.2711, 0.3048, 0.2863], ["S", "2i", 0.0633, 0.0613, 0.3783], ["S", "2i", 0.1461, 0.3757, 0.5458], ["S", "2i", 0.187, 0.5591, 0.1204], ["S", "2i", 0.2284, 0.6893, 0.7044], ["S", "2i", 0.3143, 0.4431, 0.8739], ["S", "2i", 0.3492, 0.6203, 0.4515], ["S", "2i", 0.3983, 0.1231, 0.0468], ["S", "2i", 0.4345, 0.9414, 0.6212], ["S", "2i", 0.4776, 0.8063, 0.2051]], "relaxed_in": "r²SCAN+rVV10", "starting_structure": "an ordered model of a disordered alloy, made by putting other elements into a structure from the Materials Project or the Crystallography Open Database and relaxing it with the learned potential PET-OMat"}, "ground_state": {"method": "r²SCAN+rVV10", "program": "dft", "energy_above_hull_meV_per_atom": 4, "magnetic_order": "none"}, "notes_on_the_results": {"notes": ["The same calculation in plain r²SCAN gives a mean of 162.62 eV. Part of that difference is the core's own, and alike in all of the element's crystals."]}, "run_times": {"this_property": ["HSE06 single point (40 atoms, 16 k-points): 3.4 min on 16 vCPUs (AMD EPYC).", "r²SCAN DFPT permittivity and Born charges with their ground state (40 atoms, 24 k-points, further k-points of its own for the field's response): 9.4 min on 16 vCPUs (AMD EPYC).", "pydefect, image-charge correction: 2 s on 4 vCPUs (AMD EPYC).", "HSE06 ΔSCF core-level binding energy from a ground state and a spin-polarised core-hole run, 9 runs (80 atoms, 8 k-points): 1.9 to 4.5 h each on 32 vCPUs, summing to 28 h.", "r²SCAN+rVV10 single point (40 atoms, 16 k-points): 18 s on 16 vCPUs (AMD EPYC).", "r²SCAN single point (40 atoms, 16 k-points): 23 s on 16 vCPUs (AMD EPYC).", "r²SCAN ΔSCF core-level binding energy from a ground state and a spin-polarised core-hole run, 9 runs (80 atoms, 8 k-points): 6.8 to 9.3 min each on 16 vCPUs (AMD EPYC), summing to 71 min.", "Together these used 934 vCPU-hours."]}}